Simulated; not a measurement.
{"formula": "Tl3BiPu2S6", "space_group": "C2/m", "property": "Bader charges", "method": {"name": "r²SCAN+rVV10, with Bader's analysis of the density", "program": "our DFT code", "known_error": "In our tests on over 100 crystals, our DFT code's and VASP's mean charges of an element differed by 0.01 e in the median, and by about 0.3 e at most, in perchlorates, where our DFT code's match a calculation with all the electrons."}, "notes": ["A Bader charge is not an oxidation state: in a salt it's usually smaller, and in an alloy it also counts how the atoms share the space.", "Our own script averages the atoms' charges, and gives any maximum of the density on a bond between two like atoms of a non-metal or metalloid to those atoms.", "The values leave out spin–orbit coupling.", "The remaining notes are on the crystal's structure and ground state.", "A partly filled 5f shell has several states in r²SCAN, and a calculation can end in one that is up to 0.1 eV per atom above the lowest, with another gap and another ranking of the magnetic orders.", "r²SCAN puts the filled 5f levels of plutonium too high and the empty ones too low, so the real gap may be much wider than r²SCAN's.", "The ground state's two gaps alone don't show whether spin–orbit coupling has inverted the bands.", "With spin–orbit coupling a gap in r²SCAN+rVV10 is usually too narrow, unless the bands are inverted, so it needn't be nearer the real one than the gap without.", "r²SCAN+rVV10 can choose the wrong magnetic order, or give one to a crystal that really has none."], "caution": "The crystal's structure or ground state is in some doubt; see the notes after the results.", "values": {"mean_charges_e": {"Tl": 0.6, "Bi": 1.36, "Pu": 1.81, "S": -1.13}, "mean_basin_volumes_Å3": {"Tl": 30.1, "Bi": 22.0, "Pu": 20.6, "S": 28.3}}, "structure": {"cell": {"a": 7.077, "b": 12.419, "c": 7.733, "beta": 108.12}, "sites": [["Tl", "2a", 0, 0, 0], ["Tl", "4g", 0, 0.3329, 0], ["Bi", "2d", 0, 0.5, 0.5], ["Pu", "4h", 0, 0.1665, 0.5], ["S", "4i", 0.2306, 0, 0.7057], ["S", "8j", 0.2367, 0.3323, 0.7046]], "relaxed_in": "r²SCAN+rVV10", "starting_structure": "a calculated one from the Alexandria database"}, "ground_state": {"method": "r²SCAN+rVV10", "program": "our DFT code", "energy_above_hull_meV_per_atom": 0, "magnetic_order": "antiferromagnetic"}, "notes_on_the_results": {"notes": ["The remaining notes are on the crystal's structure and ground state.", "The ground state's moments on plutonium are the spins alone, without the orbital moments that spin–orbit coupling brings. The real moments on plutonium, and their order, may be quite different, or they may vanish."]}, "run_times": {"this_property": ["Our DFT code, r²SCAN+rVV10 single point with Bader charges (24 atoms, 80 k-points, spin-polarised): 2.9 min on 16 vCPUs (Intel Xeon)."]}}